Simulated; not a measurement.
{"formula": "Ti3Sb", "space_group": "Pm-3n", "property": "dilute substitutional solute", "of": {"solute": "Si"}, "method": {"name": "r²SCAN supercell, relaxed in a fixed cell and corrected for its strain", "program": "dft", "known_error": "In pure non-magnetic metals, plain r²SCAN missed 22 measured heats of solution by 0.13 eV on average and up to 0.5, 32 changes of volume by 0.6 Å³ and up to 3.8, with transition metals' the worst, and 18 bindings with a vacancy by 0.07 eV and up to 0.2, and all three heats at saturation were 0.3 to 0.7 eV too high; no compound was checked; no magnet was checked in this functional."}, "notes": ["One atom of Si took the place of one of Sb or Ti in a ferromagnetic supercell of 64 atoms that repeats every 10.5 Å, and the atoms were relaxed in the fixed cell. Each of two unlike sites was calculated.", "The values leave out spin–orbit coupling.", "The remaining notes are on the crystal's structure and ground state.", "r²SCAN can give a metal moments that are too large, or that the real one lacks, and can choose the wrong order."], "caution": "The crystal's structure or ground state is in some doubt; see the notes after the results.", "structure": {"cell": {"a": 5.227}, "sites": [["Ti", "6c", 0.25, 0, 0.5], ["Sb", "2a", 0, 0, 0]], "relaxed_in": "r²SCAN", "starting_structure": "a measured one from the Crystallography Open Database"}, "values": {"replaces": "Sb", "heat_of_solution_from_its_element_eV": -1.66, "chemical_potential_of_the_replaced_atom_for_that_heat_from_its_element_eV": -1.78, "heat_of_solution_at_saturation_eV": 0.59, "change_of_volume_Å3_per_solute_atom": -7.8}, "ground_state": {"method": "r²SCAN", "program": "dft", "energy_above_hull_meV_per_atom": 0, "magnetic_order": "ferromagnetic"}, "notes_on_the_results": {"notes": ["Its heat of solution on Sb is −1.66 eV, counted from Si (space group Fd-3m), so dissolving it gives off heat. That is for the growth of the host that favours the solute most, with a chemical potential, counted from the element at 0 K, of −1.78 eV for Sb, in equilibrium with elemental Ti. The heat would be 0.34 eV on Ti, in the growth that favours each. So those differences needn't be site preferences. The Si prefers the site of Sb to that of Ti by 2.12 eV where the host is grown poorest in Sb, and the site of Sb to that of Ti by 1.63 eV where it is poorest in Ti. At saturation the heat on Sb is 0.59 eV, with chemical potentials, counted from the elements at 0 K, of −2.25 eV for Si and −1.78 eV for Sb, in equilibrium with elemental Ti and solid Ti₆SiSb₂ from OQMD. That heat depends on how stable solid Ti₆SiSb₂ really is, for which only a predicted structure was used. The higher the heat at saturation, the less dissolves.", "With the Si on Sb, relaxing moves the nearest atoms: 12 Ti by 0.08 Å inwards. The Si stays on the site, and as nearest neighbours has 12 Ti at 2.84 Å. By the cell's stress and the host's bulk modulus, each atom of Si would shrink the crystal by 7.8 Å³, or 44% of a mean atom's volume. For the fixed cell's strain, 0.01 eV has been taken off its energy there. The Si has next to no moment. It changes the crystal's net moment by +0.33 μB.", "On Ti the Si would change the volume by −4.6 Å³, and has 2 Ti at 2.54 Å and 4 Sb at 3.05 Å.", "No site between the atoms was calculated. Each cell was relaxed again after the Si had been pushed 0.3 Å off its place, so that no symmetry could hold it. That gained no more than 0.02 eV. A lower form may still have been missed. Zero-point motion and the entropy of vibrations are left out.", "The remaining notes are on the crystal's structure and ground state.", "Learned potentials relaxed some other structures of this formula and put them higher, and DFT didn't calculate them, so one may still be lower."]}, "run_times": {"this_property": ["Choice of a supercell: 3 s on 16 vCPUs (AMD EPYC).", "r²SCAN single point, 3 runs (8 atoms, 1,024 k-points, spin-polarised): 25 to 29 s each on 4 vCPUs (AMD EPYC), summing to 80 s.", "r²SCAN single point, 2 runs (64 atoms, 128 k-points, spin-polarised): 2.5 to 7.0 min each on 16 vCPUs (AMD EPYC).", "r²SCAN relaxation in a fixed cell, 6 runs (64 atoms, 3×3×3 k-mesh, spin-polarised): from 33 s (3 steps) to 7.9 min (5 steps) on 16 vCPUs (AMD EPYC), summing to 21 min.", "Together these used 8.1 vCPU-hours.", "Its runs, timed or not, include those on the perfect crystal, but not any shared ones behind its elements' energies and its competing phases."]}}